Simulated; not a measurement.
{"formula": "K2FeS2F", "space_group": "P-3m1", "property": "altermagnetism and spin splitting", "method": {"name": "r²SCAN", "program": "dft", "known_error": "Its classing of a given order agreed with a second analysis for all 137 antiferromagnets in our tests, so it is as sure as the calculated order and structure."}, "notes": ["These values belong to the calculated collinear order, which may well not be the real one, and another order would have others.", "The remaining notes are on the crystal's structure and ground state.", "r²SCAN can choose the wrong magnetic order, or give one to a crystal that really has none."], "caution": "The crystal's structure or ground state is in some doubt; see the notes after the results.", "structure": {"cell": {"a": 3.699, "c": 20.514}, "sites": [["K", "1a", 0, 0, 0], ["K", "1b", 0, 0, 0.5], ["K", "2d", "1/3", "2/3", 0.1525], ["Fe", "2d", "1/3", "2/3", 0.6737], ["S", "2c", 0, 0, 0.2633], ["S", "2d", "1/3", "2/3", 0.3893], ["F", "2d", "1/3", "2/3", 0.9238]], "relaxed_in": "r²SCAN", "starting_structure": "a calculated one, made by putting other elements into a structure from the Materials Project or the Crystallography Open Database and relaxing it with the learned potential PET-OMat"}, "values": {"is_altermagnet": false, "largest_spin_moment_within_a_sphere_μB": 3.81}, "ground_state": {"method": "r²SCAN", "program": "dft", "energy_above_hull_meV_per_atom": 147, "magnetic_order": "antiferromagnetic"}, "notes_on_the_results": {"notes": ["In the calculated order, spins are opposed in 2/3 of the Fe–Fe pairs at 3.70 Å. The real crystal's pattern can be another.", "It isn't an altermagnet, since a translation takes one spin's atoms to the other's, which makes the two spins' bands the same at every k-point. None of the orders that were searched is one.", "The remaining notes are on the crystal's structure and ground state.", "In its magnetic order, a distortion strains the crystal by up to 0.6% and shifts atoms by up to 0.03 Å, which is averaged out in the structure that is given.", "Without a U, the gap in r²SCAN of a compound with moments on an open d shell can be several times too narrow."]}}